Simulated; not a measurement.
{"material": "amorphous W₇₀Si₂₀P₁₀", "nominal_atomic_percent": {"P": 10.0, "Si": 20.0, "W": 70.0}, "how_its_cells_were_made": "The learned potential PET-MAD-S 1.6 cooled 6 melts of about 100 atoms (starting temperature 2900 to 3000 K) at 31 to 34 K/ps, with its pressure corrected to DFT's, to 45% of their starting temperature, and then to 300 K in a few ps. VASP, in r²SCAN at one k-point, without spin, then relaxed each glass's atoms and volume at 0 K. So fast a quench leaves more disorder than a real glass has, and the composition may really crystallise or unmix.", "cells": 6, "density": {"method": "The volume that VASP's r²SCAN gave after the learned potential's quench.", "known_error": "Against 31 measured amorphous metals it was 3% high on average, and its root-mean-square error in a change was 9%.", "g_per_cm3": 15.0}, "resistivity": {"method": "Calculated by the Kubo–Greenwood formula, in r²SCAN without spin, by our plane-wave PAW DFT code, at 500 eV on a shifted 3×3×3 mesh. The formula's delta function is broadened to a half-width of 0.1 eV at 1/e of its height. The cells' conductivities are averaged over the axes and then over the cells. The structure is VASP's relaxed one, with no thermal motion, so the temperature enters only by the Fermi function. Spin–orbit coupling, localisation beyond the cell, and a real sample's impurities, voids and surfaces are left out.", "known_error": "It narrowly missed our bar on 93 measured amorphous metals with under 40% of Mn, Fe and Co. It was about 10% low on average, and the root-mean-square error of the logarithm was 26% (32% among films), against 53% for one constant. By a split made afterwards, the 71 that are based on transition metals give 21% against 28%, with 83% of clearly different pairs in the right order, where our bar is 85%. All ten that measure over 300 µΩ cm came out at 0.4 to 0.7 of that. Only one of the 93 held nitrogen, and none was a boride or phosphide of an early transition metal.", "numerical_tests": "In tests on other cells, a 4×4×4 mesh moved seven resistivities by −2 to +7%. In PBEsol, 200 atoms moved three glasses' by about 1%, and raised a better conductor's by 19%. Our own sum on VASP's matrix elements agreed within 3% in three cells, in r²SCAN and PBEsol.", "cautions": ["Some of these results are doubtful; see the notes after them."], "at_300_k_microohm_cm": 177.0, "its_standard_error_over_the_cells": 5.0, "by_cell_microohm_cm": {"1": 170.0, "2": 167.0, "3": 179.0, "4": 185.0, "5": 169.0, "6": 196.0}, "at_other_broadenings_microohm_cm": {"0.05 eV": 186.0, "0.2 eV": 168.0, "0.4 eV": 160.0}, "notes_on_the_results": {"cautions": ["In cells 2, 4, 5 and 6, the program found no broadening at which the conductivity is level at 300 K.", "Among the checked alloys that were calculated at 100 to 200 µΩ cm, one constant did as well as this method (22%), so a small difference from another such alloy may not be real."]}}, "thermal_conductivity": {"method": "The electrons' part is from the same Kubo–Greenwood sums, in r²SCAN without spin, by our plane-wave PAW DFT code. The vibrations' part is by the harmonic theory of Allen and Feldman, in r²SCAN without spin, by our plane-wave PAW DFT code. That relaxed the atoms of cells 1 and 2 again, and found the force constants by perturbation theory, at 500 eV and Γ with the levels smeared by 0.2 eV. They were interpolated to 4×4×4 wavevectors, and the theory's delta function was given a standard deviation of 0.5 to 0.51 meV. The structure is frozen at every temperature. Anharmonicity and the long free paths of sound waves are left out.", "known_error": "It failed our check on 17 totals from laboratories, with a root-mean-square error of the logarithm of 44%, against 42% for a guess from one resistivity for all. Without one paper's three Fe–Sn films, whose values are indirect, those are 27 and 39%. By a split made afterwards, the seven non-magnetic ones, all bulk glasses of Zr or Pd, give 9 and 15%, but are too few to judge by. The electrons' part has the resistivity's error. In five non-magnetic glasses the vibrations' part was 0.4 to 0.8 of what the measured total leaves after the Wiedemann–Franz law. Only room temperature was compared.", "total_at_300_k_w_per_m_k": 4.71, "electrons_part_at_300_k_w_per_m_k": 4.21, "their_lorenz_number_v2_per_k2": 2.49e-08, "vibrations_part_at_300_k_w_per_m_k": 0.49, "total_by_temperature_w_per_m_k": {"100 K": 1.78, "150 K": 2.54, "200 K": 3.27, "250 K": 3.99, "300 K": 4.71, "400 K": 6.15, "500 K": 7.61, "600 K": 9.08}}, "thermopower": {"method": "The same Kubo–Greenwood sums, in r²SCAN without spin, by our plane-wave PAW DFT code.", "known_error": "It isn't converged in the mesh or the broadening, and halving or doubling that flipped its sign in about a third of 270 alloys. In three papers' nine glasses, eight of them based on Ca or Ga, its sign was right, and its root-mean-square error was 4 µV/K, against 6 for guessing zero. It didn't follow their changes with composition.", "at_300_k_microvolt_per_k": -1.9, "its_standard_error_over_the_cells": 2.0, "at_other_broadenings_microvolt_per_k": {"0.05 eV": -7.7, "0.2 eV": -1.3}}, "density_of_states": {"method": "Our sums over the same levels, in r²SCAN without spin, by our plane-wave PAW DFT code, each broadened by exp(−x²/s²) with s = 0.15 eV, and counting both spins.", "known_error": "It wasn't checked against measurements. A measured Sommerfeld coefficient is larger than the bare one, by the electrons' coupling to vibrations and spins.", "at_the_fermi_level_per_ev_and_atom": 0.53, "bare_sommerfeld_coefficient_mj_per_k2_and_mole_of_atoms": 1.2, "by_depth_below_the_fermi_level_per_ev_and_atom": {"0.5 eV": 0.58, "1 eV": 0.66, "1.5 eV": 0.73, "2 eV": 0.82, "2.5 eV": 0.89, "3 eV": 0.91, "3.5 eV": 0.87, "4 eV": 0.77, "4.5 eV": 0.65, "5 eV": 0.58, "5.5 eV": 0.48, "6 eV": 0.43, "6.5 eV": 0.37, "7 eV": 0.35, "7.5 eV": 0.32, "8 eV": 0.13}}, "thermodynamics": {"method": "Our harmonic sums over the modes of cells 1 and 2, in r²SCAN without spin, by our plane-wave PAW DFT code, at constant volume and with no part for electrons or spins.", "known_error": "They weren't checked against measurements. They leave out anharmonicity, expansion, the glass transition and the configurational entropy.", "heat_capacity_j_per_g_k": {"100 K": 0.106, "150 K": 0.134, "200 K": 0.15, "250 K": 0.16, "300 K": 0.165, "400 K": 0.172, "500 K": 0.175, "600 K": 0.177}, "vibrational_entropy_at_300_k_j_per_k_and_mole_of_atoms": 32.3, "zero_point_energy_mev_per_atom": 36.4}, "run_times": ["r²SCAN ground state and Kubo–Greenwood sums in our DFT code, 6 runs (100 atoms): 183 to 208 s each on 16 vCPUs (AMD EPYC).", "r²SCAN relaxation, perturbation theory and Allen–Feldman sums in our DFT code, 2 runs (100 atoms): 603 to 642 s each on 16 vCPUs (AMD EPYC)."]}